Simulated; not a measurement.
{"formula": "SnGeTe2", "space_group": "R-3m", "property": "orbital make-up of the electronic states", "method": {"name": "r²SCAN+rVV10, with Löwdin's projections of the states", "program": "our DFT code", "known_error": "In our tests on 61 crystals, our DFT code and VASP agreed within 0.05 eV on a centre and 1 point on a share nine times in ten, but another choice of orbitals often changes a share by 10 to 60% of itself, and typically moves a centre by 0.1 eV, or by 0.3 for an early metal's d and 0.7 for a metal's p."}, "notes": ["Our DFT code projects the states on free atoms' orbitals, made orthogonal by Löwdin's method, and our own script averages over energy, so counts and shares are approximate.", "A shell's centre is the mean energy of the middle 80% of its filled states, over all its element's atoms, and its marks are the means around their 10% and 90% points. Its count includes its share of the bonds, so a formally empty shell has one too.", "Energies are from the valence-band top, and states are counted down to −17 eV. A shell may have gaps between its marks, so its centre is a mean and needn't be a level. Weight in a distant band can pull a mark far out, and the centre too.", "The shares of the highest filled and the lowest empty state are means over any states that are degenerate with them. Those within 0.3 eV can differ, since a flatter band nearby can outweigh that state.", "The rest of the states lies in shells that aren't named, such as most elements' outer s, or in no orbital, as between the atoms.", "These states are calculated without spin–orbit coupling, which would split Sn 5p and Te 5p, and could mix or swap the make-up of the band edges.", "The remaining notes are on the crystal's structure and ground state.", "With spin–orbit coupling a gap in r²SCAN+rVV10 is usually too narrow, so it needn't be nearer the real one than the gap without."], "caution": "The crystal's structure or ground state is in some doubt; see the notes after the results.", "values": {"filled_shells": {"Sn 5s": {"electrons_per_atom": 1.9, "centre_eV": -6.65, "lower_mark_eV": -10.0, "upper_mark_eV": -1.3}, "Sn 5p": {"electrons_per_atom": 2.0, "centre_eV": null, "lower_mark_eV": null, "upper_mark_eV": -1.6}, "Ge 4s": {"electrons_per_atom": 1.9, "centre_eV": -7.82, "lower_mark_eV": -11.2, "upper_mark_eV": -1.8}, "Ge 4p": {"electrons_per_atom": 2.1, "centre_eV": null, "lower_mark_eV": null, "upper_mark_eV": -1.6}, "Te 5s": {"electrons_per_atom": 1.8, "centre_eV": -11.76, "lower_mark_eV": -12.9, "upper_mark_eV": -7.3}, "Te 5p": {"electrons_per_atom": 4.2, "centre_eV": -3.34, "lower_mark_eV": -7.1, "upper_mark_eV": -1.2}}, "shares_within_0.3_eV_of_the_valence_band_top_percent": {"Te 5p": 51, "Sn 5s": 19, "Ge 4p": 12, "Ge 4s": 6, "Sn 5p": 5, "Te 5s": 4, "the rest": 3}, "shares_within_0.3_eV_of_the_conduction_band_bottom_percent": {"Sn 5p": 44, "Ge 4p": 42, "Te 5s": 5, "Te 5p": 5, "the rest": 4}, "shares_of_the_highest_filled_state_percent": {"Te 5p": 60, "Sn 5s": 23, "Ge 4s": 14, "the rest": 3}, "shares_of_the_lowest_empty_state_percent": {"Sn 5p": 49, "Ge 4p": 47, "Te 5s": 1, "the rest": 3}}, "structure": {"cell": {"a": 4.337, "c": 21.304}, "sites": [["Sn", "3a", 0, 0, 0], ["Ge", "3b", 0, 0, 0.5], ["Te", "6c", 0, 0, 0.2443]], "relaxed_in": "r²SCAN+rVV10", "starting_structure": "a calculated one from the Alexandria database"}, "ground_state": {"method": "r²SCAN+rVV10", "program": "our DFT code", "energy_above_hull_meV_per_atom": 36, "magnetic_order": "none"}, "notes_on_the_results": {"notes": ["Part of Sn 5p lies far down, among the s bands, which pull its lower mark down to −11.3 eV, and can pull its centre too, which comes out at −4.23 eV, so neither is given as a value.", "Part of Ge 4p lies far down, among the s bands, which pull its lower mark down to −10.8 eV, and can pull its centre too, which comes out at −4.24 eV, so neither is given as a value.", "The remaining notes are on the crystal's structure and ground state.", "In r²SCAN+rVV10, a gap as narrow as this crystal's is often half the real one, or less."]}, "run_times": {"this_property": ["Our DFT code, r²SCAN+rVV10 single point with density of states (4 atoms, 8×8×8 k-mesh, 15×15×15 k-mesh for the density of states): 10 s on 16 vCPUs (AMD EPYC)."]}}